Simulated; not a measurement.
{"property": "adsorption energy", "adsorbate": "NF3", "adsorbate_name": "nitrogen trifluoride", "adsorbate_formula": "F3N", "surface": "bare rutile SnO₂(110)", "series": ["Adsorption of fluorinating gases on bare rutile SnO₂(110), changing the gas", "Adsorption of the compounds MF3 on bare rutile SnO₂(110), changing the central atom M", "Adsorption of NF3 on bare oxides, changing the oxide", "Adsorption of NF3 on rutile SnO₂(110), changing how the surface is ended"], "definition": "The energy of the slab with one adsorbate, less those of the relaxed clean slab and the free adsorbate, so that a negative one means binding. It has no zero-point, thermal or spin–orbit term.", "method": "Plane-wave PAW DFT, with a dipole correction and Gaussian smearing of 0.01 eV, extrapolated to none. r²SCAN+rVV10 relaxed the slabs at a cutoff of 570 eV with the Γ point. rev-vdW-DF2, RPBE-D3, HSE06-D3 and ωB97M-V are self-consistent single points on those structures, at 510 eV (570 for ωB97M-V). D3 is the dftd3 library's, with zero damping for RPBE and Becke–Johnson damping for HSE06. The free adsorbate is in a box, at Γ. The DFT code's cutoffs are the middle of a smooth edge, and its single points have its search for lower electronic states. The slab's runs have no spin, and that with the adsorbate was tested for a magnetic state.", "slab": "The slab was cut from the bulk crystal, with 4 trilayers, of which the lowest 2 are held. Its back is bare and relaxed. Its cell has 96 O and 48 Sn, and one adsorbate on one side, which is 0.78 per nm².", "search": "The learned potential PET-MAD with D3 and another learned potential proposed poses from 208 starts and 48 further moves. DFT took a few steps in 13 trials, and went on to relax 5. The search was for the whole molecule, and didn't look for its reactions, whose products may lie much lower. Starts were put in contact, so a barrier may lie between the gas and a structure here.", "known_errors": "Against 25 measured energies of small molecules on bare MgO, TiO₂ and ZnO, r²SCAN+rVV10 passed our check. It missed them by 0.12 eV on average (20% of their mean), always binding too strongly, and changes between like cases by 0.08 eV (23%). The other methods' errors in the energies were 9% in rev-vdW-DF2, 17% in RPBE-D3, 24% in HSE06-D3 and 19% in ωB97M-V. None of those adsorbates had F, so this case counts as unchecked. In 76 adsorptions of molecules on silicon and, less often, its oxide and nitride, mostly weak ones, the mean differences from our values corrected to CCSD(T) were 8% (0.05 eV) for r²SCAN+rVV10, 10% for rev-vdW-DF2, 12% for ωB97M-V, 15% for RPBE-D3 and 17% for HSE06-D3. In 70 random cases, two searches that were at least as thorough as this one differed by over 0.05 eV in five (by up to 1.2 eV, or about 50%), and in a sixth only one of them found a minimum with the molecule whole. So a lower structure is missed in a few per cent or more. In 25 cases, 1.3 to 2 times the area moved the energy by 0.02 eV on average (1%), and 0.19 at most. In 27 cases on nine crystalline faces, a slab half as thick again moved it by 0.01 eV on average (1%) and 0.08 at most, but on rutile TiO₂(110) the thickness moved it by up to 0.3 eV (12%).", "notes": ["Binding on this face changes with the number of layers. On the bare slab, split water is bound about 0.1 eV (6%) more weakly than with five or six."], "adsorption_energy_eV": {"r²SCAN+rVV10": -0.57, "rev-vdW-DF2": -0.36, "RPBE-D3": -0.2, "HSE06-D3": -0.45, "ωB97M-V": -0.58}, "agreement": "The 5 functionals agree on the sign. They span 0.38 eV, or 67% of r²SCAN+rVV10's value.", "lower_product_from_another_start": {"about": "So in r²SCAN+rVV10 the whole adsorbate is at best metastable. The barrier to this wasn't calculated and may be high, and other products may lie lower.", "binding": "It is split into NO (with O from the slab, with no bond to the surface) and 3 × F (bonded to the surface's Sn). Within the adsorbate 3 F–N bonds opened. Within the slab 2 Sn–O bonds opened.", "energy_from_the_same_zero_eV": {"r²SCAN+rVV10": -6.47, "rev-vdW-DF2": -5.86, "RPBE-D3": -5.69, "HSE06-D3": -6.09, "ωB97M-V": -6.48}}, "in_r²SCAN+rVV10": {"geometry": {"about": "A bond here is a distance within 0.4 Å of the sum of two covalent radii, or 0.3 Å with H, and a partial one within about 0.7 Å.", "binding": "Its N is near enough to the surface's Sn for a long or partial bond.", "bonds_to_the_surface": {"adsorbate N (which had bonds to 3 F) to surface Sn (which had bonds to 5 O)": {"ang": [2.58], "bond_index_ICOBI": [0.19]}}, "height_of_its_lowest_N_over_the_outermost_O_ang": 1.04, "its_most_changed_bonds_free_and_adsorbed_ang": {"F–N": [[1.381, 1.358], [1.381, 1.362], [1.381, 1.363]]}, "angles_free_and_adsorbed_deg": {"at its bonded N": [[101.6, 101.6, 101.6], [103.5, 103.5, 103.8]]}, "largest_move_in_the_slab_but_for_H_ang": {"O": 0.08}, "shortest_distance_to_its_periodic_images_ang": 9.8}, "parts_of_the_energy_eV": {"straining_the_slab": 0.03, "straining_the_adsorbate": 0.04, "joining_the_two_in_those_shapes": -0.64}, "rVV10's_term_within_the_whole_eV": -0.23, "bader_charges_e": {"net_on_the_adsorbate's_atoms": 0.04, "at_its_closest_bonds_before_and_after": {"adsorbate N (which had bonds to 3 F)": [0.88, 0.81], "surface Sn (which had bonds to 5 O)": [2.53, 2.55]}}, "dipole_of_the_free_adsorbate_debye": 0.22, "shift_of_the_vacuum_level_on_adsorption_eV": -0.29, "vibrations": {"about": "Harmonic and unscaled. The slab is fixed. Modes against the surface are rough, and those under 100 cm⁻¹ aren't listed.", "free_per_cm": [1048, 856, 853, 647, 484, 484], "adsorbed_per_cm": [1087, 913, 911, 670, 506, 498, 152, 125], "change_of_zero_point_energy_on_adsorption_eV": 0.04}, "other_relaxed_structures": [{"binding": "Its F is near enough to the surface's Sn for a long or partial bond.", "closest_bonds": ["adsorbate F (which had bonds to 1 N) to surface Sn (which had bonds to 5 O), 2.37 Å"], "energy_from_the_same_zero_eV": -0.51}], "structure": {"about": "In Å, from the slab's nearest atom, with z along the outward normal.", "cell_ang": [[11.709, 0.0, 0.0], [4.018, 10.997, 0.0], [0.0, 0.0, 30.0]], "adsorbate": ["N -0.11 0.15 2.57", "F 0.59 -0.83 3.21", "F 0.38 1.29 3.12", "F -1.36 0.04 3.11"], "nearest_atoms_of_the_slab": ["Sn 0.00 0.00 0.00", "O 1.95 -2.78 1.53", "O -2.04 0.09 0.17", "O 0.61 1.95 0.18", "O -1.88 2.68 1.52", "O -0.60 -1.95 0.29", "O 2.03 -0.10 0.29", "O -4.52 0.89 1.53", "O 0.71 4.55 1.53", "Sn -0.60 3.65 0.35", "Sn -3.23 1.82 0.35", "Sn -2.62 -1.85 -0.05"]}}, "orbital_levels_from_the_vacuum_eV": {"about": "A thin slab's edges differ from a thick crystal's, and may be those of either face. An empty level within 1.2 eV of the vacuum is left out.", "r²SCAN+rVV10": {"clean_slab_over_the_whole_zone": {"highest_filled": -7.83, "lowest_empty": -6.4}, "free_adsorbate": {"highest_filled": -9.03}, "with_the_adsorbate_on_the_mesh": {"highest_filled": -7.56, "lowest_empty": -6.08, "shares_of_those_on_the_adsorbate": [0.0, 0.0]}}, "HSE06": {"clean_slab_over_the_whole_zone": {"highest_filled": -8.64, "lowest_empty": -6.22}, "free_adsorbate": {"highest_filled": -10.1}, "with_the_adsorbate_on_the_mesh": {"highest_filled": -8.39, "lowest_empty": -5.92, "shares_of_those_on_the_adsorbate": [0.0, 0.0]}}}, "runs_below": "They are those on the slab with its adsorbate, and any that ran out of memory. The references' had like inputs, and are left out with their warnings. The first steps were stopped after six on purpose, which the DFT code can call a failure.", "run_times": ["relaxations with a learned potential, and not DFT (148 atoms): 33 s on one shared H100.", "search for poses with the learned potential PET-MAD-S 1.6.0 and D3 (148 atoms): 1,644 s on 16 vCPUs (AMD EPYC).", "r²SCAN+rVV10 first steps from several poses in the DFT code, 4 runs (148 atoms): 272 to 585 s each on 8 vCPUs (AMD EPYC, Intel Xeon).", "r²SCAN+rVV10 relaxation, 3 runs (148 atoms): 200 to 353 s each on 8 vCPUs (AMD EPYC, Intel Xeon).", "r²SCAN+rVV10 forces at displaced structures, for vibrations, in the DFT code (148 atoms): 827 s on 8 vCPUs (AMD EPYC).", "r²SCAN+rVV10 single point, 3 runs (148 atoms): 138 to 331 s each on 8 vCPUs (AMD EPYC, Intel Xeon).", "rev-vdW-DF2 and RPBE single points, 2 runs (148 atoms): 53 to 54 s each on 8 vCPUs (AMD EPYC, Intel Xeon).", "HSE06 single point, 2 runs (148 atoms): 380 to 1,030 s each on 8 vCPUs (AMD EPYC, Intel Xeon).", "ωB97M-V single point, 2 runs (148 atoms): 4,277 to 5,725 s each on 8 vCPUs (Intel Xeon)."]}